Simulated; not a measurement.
{"formula": "Y2Rh2Sn", "space_group": "C2/c", "property": "plasma frequency and Fermi velocity", "method": {"name": "r²SCAN", "program": "The DFT code and BoltzTraP2 26.3.1", "known_error": "In our tests on 28 metals, its plasma frequencies missed the measured ones by 13% in the median and were mostly too high, most of all in the magnets Fe and FeSn, at 1.7 and 2.6 times the measured."}, "notes": ["BoltzTraP2 interpolated the bands from 2108 irreducible k-points. The sums over the Fermi surface are at 300 K, without spin–orbit coupling. The plasma frequency is Drude's, unscreened. All electrons are taken to have one mean free path λ, which isn't calculated. Correlations that make electrons heavier are left out."], "structure": {"cell": {"a": 10.088, "b": 5.47, "c": 7.995, "beta": 105.08}, "sites": [["Y", "8f", 0.1479, 0.1592, 0.1489], ["Rh", "8f", 0.1366, 0.3598, 0.502], ["Sn", "4e", 0, 0.6628, 0.25]], "relaxed_in": "r²SCAN", "starting_structure": "a calculated one from the Alexandria database"}, "values": {"plasma_frequency_eV": 2.92, "rms_fermi_velocity_1e5_m_per_s": 3.14, "resistivity_times_mean_free_path_1e-16_ohm_m2": 19.6, "lowest_plasma_frequency_eV": 2.23, "highest_plasma_frequency_eV": 3.44, "resistivity_times_mean_free_path_along_best_axis_1e-16_ohm_m2": 14.9, "resistivity_times_mean_free_path_along_worst_axis_1e-16_ohm_m2": 30.2}, "ground_state": {"method": "r²SCAN", "program": "dft", "energy_above_hull_meV_per_atom": 11, "magnetic_order": "none"}, "notes_on_the_results": {"notes": ["The plasma frequency is 3.44 eV at 5° from the normal to the ab plane, 2.95 along b and 2.23 at 5° from a, with a root mean square of 2.92. On their own k-mesh, these sums have 0.70 states per eV and atom at the Fermi level.", "The resistivity times λ is 14.9 × 10⁻¹⁶ Ω m² at 3° from the normal to the ab plane, 19.0 along b and 30.2 at 3° from a, with a harmonic mean of 19.6."]}, "run_times": {"this_property": ["r²SCAN single point with band energies, 8 runs (10 atoms, 200 k-points): from 10 s (bands at 115 k-points) to 31 s (bands at 1,054 k-points) on 16 vCPUs (AMD EPYC), summing to 3.2 min.", "BoltzTraP2, band interpolation and Boltzmann transport, 4 runs (10 atoms, 6 bands): from 3 s (115 irreducible k-points) to 27 s (2,108 irreducible k-points) on 4 vCPUs, summing to 38 s.", "Together these used 54 vCPU-minutes."]}}